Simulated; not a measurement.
{"formula": "Ni2Rh4Zn", "space_group": "C2/m", "property": "Bader charges", "method": {"name": "r²SCAN, with Bader's analysis of the density", "program": "our DFT code", "known_error": "In our tests on over 100 crystals, our DFT code's and VASP's mean charges of an element differed by 0.01 e in the median, and by about 0.3 e at most, in perchlorates, where our DFT code's match a calculation with all the electrons."}, "notes": ["A Bader charge is not an oxidation state: in a salt it's usually smaller, and in an alloy it also counts how the atoms share the space.", "Our own script averages the atoms' charges, and gives any maximum of the density on a bond between two like atoms of a non-metal or metalloid to those atoms.", "Electrons between the atoms, as in an electride, count as an atom's unless the density has a maximum there.", "The remaining notes are on the crystal's structure and ground state.", "r²SCAN can give a metal moments that are too large, or that the real one lacks, and can choose the wrong order."], "caution": "The crystal's structure or ground state is in some doubt; see the notes after the results.", "structure": {"cell": {"a": 8.377, "b": 3.684, "c": 5.896, "beta": 97.01}, "sites": [["Ni", "4i", 0.1426, 0, 0.4329], ["Rh", "4i", 0.2868, 0, 0.8479], ["Rh", "4i", 0.4262, 0, 0.2935], ["Zn", "2a", 0, 0, 0]], "relaxed_in": "r²SCAN", "starting_structure": "a calculated one from the Alexandria database"}, "values": {"mean_charges_e": {"Ni": 0.17, "Rh": -0.2, "Zn": 0.46}, "mean_basin_volumes_Å3": {"Ni": 10.6, "Rh": 14.7, "Zn": 10.4}}, "ground_state": {"method": "r²SCAN", "program": "our DFT code", "energy_above_hull_meV_per_atom": 56, "magnetic_order": "ferromagnetic", "kind_of_order_is_decided_in_this_method": false}, "notes_on_the_results": {"notes": ["The remaining notes are on the crystal's structure and ground state.", "The magnetic order is undecided, since the lowest states are too close to rank with confidence."]}, "run_times": {"this_property": ["Our DFT code, r²SCAN single point with Bader charges (7 atoms, 1,280 k-points, spin-polarised): 79 s on 16 vCPUs (AMD EPYC)."]}}